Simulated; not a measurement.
{"formula": "InBrCl4", "space_group": "C2/c", "property": "refractive index and optical absorption", "method": {"name": "r²SCAN+rVV10 by independent particles, moved to HSE06's gap, without excitons, local fields, phonons or spin–orbit coupling", "program": "dft", "known_error": "In our tests on 54 crystals with direct gaps over 1.2 eV, it missed the refractive index measured below the gap by 3% on average, while Abbe numbers were about a quarter too high, and absorption near the edge was often only half the measured."}, "notes": ["Local fields would lower the index and the absorption most for light polarised perpendicular to its layers. In our tests on four layered semiconductors, that index less the one within the layers was 0.2 to 0.6 too high, so a large birefringence may be half the real one, and a small one many times too small or of the wrong sign.", "The onsets share the error of HSE06's gap. In our tests on 31 oxides and halides of Zn, Cd, Ga, In, Ge, Sn or Sb, HSE06's gap was nearly always narrower than the measured one, by 0.55 eV on average.", "Coordinates of k are in the reciprocal axes of the conventional cell.", "The remaining notes are on the crystal's structure and ground state.", "The gap of a halide in r²SCAN+rVV10 is typically 25 to 35% too narrow, by our tests."], "values": {"refractive_index_at_long_wavelengths": 1.84, "electronic_permittivity": 3.37, "refractive_index_at_589_nm": 1.9, "refractive_index_at_589_nm_by_polarisation": {"along b": 1.68, "at 16° from c": 1.69, "at 23° from a": 2.26}, "birefringence_at_long_wavelengths": 0.495, "birefringence_at_589_nm": 0.579, "abbe_number": 19, "onset_of_direct_absorption_at_1_per_μm_eV": 3.98, "onset_above_band_gap_eV": 0.2, "onset_of_direct_absorption_at_10_per_μm_eV": 4.29, "direct_absorption_at_589_nm_per_μm": 0, "efficiency_of_an_ideal_solar_cell_0.5_μm_thick_by_direct_absorption_percent": 0.0}, "structure": {"cell": {"a": 7.192, "b": 16.992, "c": 6.362, "beta": 97.05}, "sites": [["In", "4e", 0, 0.0538, 0.25], ["Br", "4e", 0, 0.6583, 0.25], ["Cl", "8f", 0.1798, 0.1629, 0.0935], ["Cl", "8f", 0.2072, 0.048, 0.5988]], "relaxed_in": "r²SCAN+rVV10", "starting_structure": "a calculated one from the Alexandria database"}, "ground_state": {"method": "r²SCAN+rVV10", "program": "dft", "energy_above_hull_meV_per_atom": 52, "magnetic_order": "none"}, "notes_on_the_results": {"notes": ["Every transition is moved up by 1.02 eV, which makes the least direct gap 3.97 eV, as in HSE06. The band gap in HSE06 is 3.78 eV, and without phonons nothing is absorbed between the two.", "The transition across r²SCAN+rVV10's least direct gap, at a point near k = (0.06, 0.99, 0.17), is forbidden or nearly so: its Kane energy 2|p|²/m is under 0.01 eV. The first transition at that point whose mean Kane energy is 1 eV or more lies 1.22 eV higher.", "Some polarisation reaches 1 per μm at 3.97 eV, and at 4.06 eV all of them do, a spread of 0.09 eV. The first polarisation lies perpendicular to the bc plane and the last along c, 88° apart.", "Up to 11 eV, the mean ε₂, smoothed by 0.1 eV, has 5 peaks, of which the lowest in energy and the most prominent are 0.96 at 4.3 eV, 10 at 5.3 eV, 1.6 at 6.8 eV and 2.4 at 8.7 eV."]}, "run_times": {"this_property": ["HSE06 single point with band energies (12 atoms, 32 k-points, bands at 9 k-points): 33 s on 16 vCPUs (Intel Xeon).", "r²SCAN+rVV10 single point with independent-particle optics (12 atoms, 48 k-points, 24-point k-mesh for the optics, 115 bands, k·p interpolation between the k-points): 1.9 min on 4 vCPUs (Intel Xeon).", "r²SCAN+rVV10 single point with independent-particle optics (12 atoms, 48 k-points, 1 k-point for the optics, 28 empty bands): 49 s on 4 vCPUs (Intel Xeon).", "Together these used 20 vCPU-minutes."]}}